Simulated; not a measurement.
{"material": "amorphous SiO₂/largely crystalline HfO₂ with an oxide layer of 75% Ti and 25% C", "family": "dipole layers between amorphous silica and largely crystalline hafnia", "design": {"dopant": "Ti", "codopant": "C", "share": 25}, "added_cations_1e14_per_cm2": {"C": 1.81, "Ti": 5.44}, "method": "Learned potentials made this structure. NEP89 quenched the two films, and PET-MAD relaxed them, and then, with every mass set to 25 u, melted the middle of the stack at 5000 K, held it at 3200 K for 4.5 ps, cooled it to 1400 K in 9 ps and then to 100 K, and relaxed it. r²SCAN at 500 eV (PAW, Γ point, dipole correction) then relaxed it for up to 12 steps, towards 0.12 eV/Å. Atoms tagged 0 stayed where the potentials put them, and those tagged 2 moved as one body. The undoped stacks' and crystalline oxides' values were calculated beforehand in the DFT code, with the same PAW files. A threshold shift is the vacuum step of a blank, which is the same stack with a layer of HfO₂, less this stack's. In trials with C alone, no chain of bonds joined the silica to the hafnia in 12 of 16 cells. The shift of such a cell is that of two separate faces with the oxide between them, and not of a bonded gate stack. About half of the carbon was free CO₂.", "check_against_measurements": "This method missed its check: for six elements, differences between mean shifts were 0.32 V off, where 0.25 was allowed and predicting no change gives 0.44. That supports a large change's direction, and not its size. The other quantities are unchecked. No measured shift was compared for C. Measured with Ti alone, in other stacks: about +0.25 V for 1 nm of its oxide (Maeng et al., Applied Physics Letters 96, 082905, 2010).", "limits": "There is no silicon channel, gate metal or fixed charge, and the layer was put at the interface by hand. The potentials have no explicit long-range electrostatics. PET-MAD's energies favour large dipoles more than r²SCAN's do, so it probably exaggerates differences between layers. The slab's free faces can set its gap. The melt's height is fixed by an assumed volume for each oxide, which the added thickness mostly repeats.", "note": "This is one small glass. Its step scatters from glass to glass by 0.6 to 1.2 V, depending on the layer, so only the mean of many is a prediction. A state's shares are as the DFT code divides it among the atoms, and another division would give other shares.", "zero_of_the_shifts": "The blank only adds HfO₂ to HfO₂, which should shift nothing, yet its vacuum step lies 0.26 ± 0.05 V from that of the stack with no layer, for an unknown cause. So the zero of these shifts is unsure by about that much, and those from the blank were mostly more negative than the measured ones. This layer's mean shift is negative from the blank and positive from the stack with no layer, so the calculation doesn't show which way it moves a threshold.", "threshold_shift_of_all_cells_V": {"mean": -0.143, "standard_error": 0.059, "cells": 124, "mean_from_the_stack_with_no_layer": 0.131}, "r2SCAN": {"vacuum_step_hafnia_less_silica_eV": -1.924, "slab_gap_eV": 3.434, "highest_filled_state_shares": {"Si": 0.01, "O": 0.95, "Hf": 0.02, "Ti": 0.02, "C": 0.0}, "lowest_empty_state_shares": {"Si": 0.01, "O": 0.2, "Hf": 0.01, "Ti": 0.78, "C": 0.0}, "threshold_shift_V": 0.083, "largest_force_left_eV_per_angstrom": 5.245, "dopants": {"C": {"effective_coordination_number": 2.77, "oxygen_bond_angstrom": 1.275, "share_of_its_oxygens_on_Si": 0.17, "share_of_its_oxygens_on_Hf": 0.5}, "Ti": {"effective_coordination_number": 4.17, "oxygen_bond_angstrom": 1.843, "share_of_its_oxygens_on_Si": 0.5, "share_of_its_oxygens_on_Hf": 0.41}}, "Si_O_Si_bridges": 41, "oxygens_on_one_Si": 14, "O_O_bonds": 0}, "structure_from_the_learned_potentials": {"cell_angstrom": [10.5, 10.5, 29.0], "elements": "Si O O O O Si Si O O O Si O Si O O Si Si O Si Si O O O O O O O Si O O Si O O O O O O O Si O Si Si O O Si O Si O O O O Si O O O O Si O O O Si O O Si O O Si O O Si Si Si O O O O Hf O O Hf Hf O O O O O Hf O O O O O Hf O O O Hf O O O O O O Hf O O Hf Hf Hf O O O O O Hf O O Hf Hf Hf O O Hf O O Hf O O O O Hf Hf O O Hf O Hf O Hf Hf O Hf Hf O Ti Ti O Ti O O C Ti O O Ti O Ti O O O O O O O O C O O", "tags": "111110100100100011010101010011010011110010011010100100100001111001011011112111211211121112121122212211112122121221111112222221212122112222122222111111111111111111111111", "positions_angstrom": [[10.242, 8.935, 13.737], [1.093, 4.887, 12.591], [3.64, 9.597, 13.817], [6.755, 2.299, 10.671], [7.568, 9.821, 16.641], [1.683, 9.349, 5.803], [9.127, 6.966, 9.502], [3.358, 4.165, 8.399], [4.925, 0.256, 5.56], [5.235, 6.925, 11.781], [9.61, 0.079, 5.987], [5.833, 0.377, 8.027], [4.165, 3.411, 13.012], [0.012, 7.313, 8.679], [5.95, 8.423, 5.231], [5.747, 9.278, 8.297], [8.2, 2.214, 9.921], [5.249, 4.599, 13.294], [7.364, 8.308, 6.075], [3.086, 9.701, 15.342], [2.105, 6.207, 7.646], [2.26, 0.627, 15.476], [8.967, 1.576, 5.809], [8.602, 1.899, 15.588], [4.511, 8.769, 7.352], [5.381, 8.71, 9.776], [7.072, 8.589, 7.659], [4.584, 9.181, 5.758], [3.86, 3.11, 16.917], [1.279, 2.918, 17.203], [1.116, 0.447, 8.108], [2.479, 0.457, 11.945], [8.209, 4.13, 6.499], [3.106, 8.949, 5.08], [8.421, 8.316, 10.082], [1.212, 8.914, 13.058], [4.844, 2.032, 12.483], [4.097, 9.671, 16.564], [8.014, 2.541, 6.731], [8.266, 6.064, 8.4], [6.052, 5.801, 12.584], [0.682, 6.831, 7.275], [0.907, 7.991, 6.196], [7.165, 2.386, 13.396], [4.395, 7.668, 10.611], [1.533, 2.036, 8.093], [6.383, 1.675, 12.151], [8.243, 2.182, 8.303], [1.582, 5.027, 10.047], [2.145, 10.183, 7.115], [6.48, 2.259, 6.324], [2.082, 1.258, 10.624], [10.131, 0.107, 7.545], [10.202, 5.732, 6.619], [3.315, 3.138, 14.344], [7.892, 6.78, 5.906], [8.597, 5.654, 6.85], [3.987, 2.076, 7.133], [8.492, 9.428, 5.668], [9.437, 6.038, 10.804], [1.773, 4.102, 11.369], [3.74, 6.547, 9.634], [8.976, 3.543, 10.416], [5.31, 1.259, 6.765], [0.48, 10.253, 5.109], [3.368, 1.81, 9.751], [3.064, 2.584, 8.331], [8.858, 0.794, 10.378], [3.247, 8.517, 11.37], [2.675, 5.5, 8.966], [2.649, 9.465, 12.537], [8.689, 4.752, 11.461], [7.36, 2.608, 19.832], [5.471, 8.017, 18.267], [2.011, 9.217, 22.106], [9.638, 0.371, 17.998], [7.054, 9.247, 18.536], [0.352, 7.796, 20.009], [9.01, 9.217, 22.105], [3.824, 9.399, 18.516], [2.12, 6.625, 19.794], [3.761, 8.89, 23.919], [7.166, 7.841, 20.176], [3.811, 5.414, 20.227], [0.232, 0.063, 20.263], [2.007, 1.244, 21.905], [0.292, 4.137, 18.408], [0.241, 5.289, 20.225], [9.091, 4.687, 15.349], [5.51, 3.965, 22.105], [7.376, 0.128, 20.153], [9.011, 3.968, 22.108], [5.404, 6.786, 19.899], [5.523, 0.201, 18.439], [3.76, 1.198, 23.859], [0.259, 6.45, 23.87], [3.762, 10.329, 22.388], [1.741, 5.589, 18.048], [7.261, 6.448, 23.864], [2.011, 3.968, 22.103], [9.053, 5.574, 18.055], [2.22, 8.309, 15.514], [3.768, 0.251, 20.286], [5.649, 1.516, 19.856], [0.263, 3.639, 23.918], [2.217, 8.03, 18.181], [5.51, 7.744, 23.495], [0.259, 10.331, 22.389], [7.433, 4.054, 18.257], [7.259, 3.639, 23.92], [0.409, 2.632, 19.861], [0.26, 8.892, 23.918], [9.008, 1.245, 21.908], [3.456, 2.546, 19.084], [9.211, 6.59, 15.893], [7.122, 5.185, 11.554], [8.908, 8.431, 18.585], [9.138, 1.506, 19.688], [8.962, 6.805, 19.797], [9.01, 7.745, 23.496], [9.012, 6.496, 21.911], [3.762, 6.448, 23.867], [5.51, 2.493, 23.494], [5.508, 1.244, 21.908], [0.26, 1.198, 23.861], [1.948, 1.312, 19.812], [7.258, 8.89, 23.919], [2.0, 10.499, 18.356], [5.508, 6.492, 21.911], [0.831, 5.739, 15.458], [9.01, 2.493, 23.494], [2.009, 7.746, 23.499], [9.085, 2.985, 18.183], [7.1, 5.349, 19.889], [0.261, 5.083, 22.396], [5.511, 9.215, 22.103], [3.761, 5.082, 22.394], [7.261, 1.197, 23.866], [0.368, 9.16, 18.549], [7.261, 5.08, 22.393], [2.009, 6.496, 21.914], [2.01, 2.493, 23.491], [7.262, 10.331, 22.392], [3.76, 3.639, 23.919], [0.154, 4.503, 14.087], [8.23, 9.81, 11.193], [1.237, 2.583, 11.077], [7.823, 3.315, 14.862], [5.116, 6.96, 15.209], [9.685, 7.494, 14.221], [6.299, 6.82, 15.063], [1.657, 6.965, 16.547], [3.339, 3.996, 11.74], [10.083, 9.921, 15.034], [8.987, 0.271, 16.209], [0.047, 7.757, 16.942], [2.16, 2.426, 15.627], [6.867, 3.846, 16.337], [7.218, 6.949, 16.006], [6.879, 6.484, 13.868], [6.731, 0.081, 11.965], [9.093, 4.301, 12.97], [0.706, 2.909, 14.573], [1.268, 0.158, 9.696], [5.392, 3.251, 18.553], [4.176, 3.011, 18.085], [3.738, 7.975, 20.121], [9.266, 9.501, 12.579]]}, "structure_after_r2SCAN": {"cell_angstrom": [10.5, 10.5, 29.0], "elements": "Si O O O O Si Si O O O Si O Si O O Si Si O Si Si O O O O O O O Si O O Si O O O O O O O Si O Si Si O O Si O Si O O O O Si O O O O Si O O O Si O O Si O O Si O O Si Si Si O O O O Hf O O Hf Hf O O O O O Hf O O O O O Hf O O O Hf O O O O O O Hf O O Hf Hf Hf O O O O O Hf O O Hf Hf Hf O O Hf O O Hf O O O O Hf Hf O O Hf O Hf O Hf Hf O Hf Hf O Ti Ti O Ti O O C Ti O O Ti O Ti O O O O O O O O C O O", "tags": "111110100100100011010101010011010011110010011010100100100001111001011011112111211211121112121122212211112122121221111112222221212122112222122222111111111111111111111111", "positions_angstrom": [[10.48, 8.862, 13.579], [1.166, 4.724, 12.622], [3.971, 9.61, 13.49], [6.731, 2.191, 10.541], [7.92, 9.852, 16.195], [1.683, 9.349, 5.803], [9.158, 6.908, 9.51], [3.358, 4.165, 8.399], [4.925, 0.256, 5.56], [5.251, 6.872, 11.788], [9.61, 0.079, 5.987], [5.833, 0.377, 8.027], [4.27, 3.296, 12.919], [0.012, 7.313, 8.679], [5.95, 8.423, 5.231], [5.747, 9.278, 8.297], [8.221, 2.172, 9.896], [5.305, 4.511, 13.222], [7.364, 8.308, 6.075], [3.572, 9.638, 15.058], [2.105, 6.207, 7.646], [2.645, 0.509, 15.296], [8.967, 1.576, 5.809], [9.063, 1.884, 15.043], [4.511, 8.769, 7.352], [5.477, 8.644, 9.762], [7.072, 8.589, 7.659], [4.584, 9.181, 5.758], [4.274, 3.341, 16.786], [2.036, 2.388, 17.683], [1.116, 0.447, 8.108], [2.478, 0.448, 11.912], [8.209, 4.13, 6.499], [3.106, 8.949, 5.08], [8.445, 8.242, 10.112], [1.451, 8.738, 12.932], [4.889, 1.899, 12.384], [4.641, 9.666, 16.214], [8.014, 2.541, 6.731], [8.266, 6.064, 8.4], [6.078, 5.797, 12.654], [0.682, 6.831, 7.275], [0.907, 7.991, 6.196], [7.231, 2.311, 13.181], [4.48, 7.602, 10.552], [1.533, 2.036, 8.093], [6.411, 1.544, 12.008], [8.243, 2.182, 8.303], [1.613, 5.037, 10.081], [2.145, 10.183, 7.115], [6.48, 2.259, 6.324], [2.087, 1.235, 10.584], [10.131, 0.107, 7.545], [10.202, 5.732, 6.619], [3.523, 2.984, 14.306], [7.892, 6.78, 5.906], [8.597, 5.654, 6.85], [3.987, 2.076, 7.133], [8.492, 9.428, 5.668], [9.52, 5.964, 10.8], [1.824, 4.038, 11.343], [3.819, 6.478, 9.6], [8.95, 3.496, 10.45], [5.31, 1.259, 6.765], [0.48, 10.253, 5.109], [3.381, 1.786, 9.734], [3.064, 2.584, 8.331], [8.926, 0.771, 10.342], [3.314, 8.52, 11.162], [2.675, 5.5, 8.966], [2.804, 9.438, 12.369], [8.775, 4.703, 11.51], [7.868, 2.62, 19.349], [6.017, 8.124, 17.936], [2.534, 9.247, 21.682], [9.963, 0.272, 17.658], [7.602, 9.317, 18.16], [0.812, 7.799, 19.545], [9.532, 9.247, 21.681], [4.357, 9.416, 18.197], [2.666, 6.62, 19.398], [4.284, 8.921, 23.495], [7.712, 7.901, 19.794], [4.336, 5.435, 19.818], [0.737, 0.066, 19.815], [2.529, 1.274, 21.481], [0.823, 4.063, 18.252], [0.792, 5.305, 19.862], [9.321, 4.768, 15.253], [6.033, 3.995, 21.681], [7.926, 0.134, 19.783], [9.534, 3.999, 21.684], [5.959, 6.787, 19.469], [6.05, 0.293, 18.064], [4.282, 1.228, 23.435], [0.782, 6.48, 23.446], [4.284, 10.36, 21.964], [2.278, 5.451, 17.711], [7.783, 6.479, 23.44], [2.534, 3.999, 21.68], [9.66, 5.503, 17.781], [2.853, 8.16, 15.175], [4.222, 0.265, 19.854], [6.092, 1.62, 19.46], [0.785, 3.669, 23.494], [2.798, 7.94, 17.803], [6.032, 7.775, 23.071], [0.782, 10.362, 21.966], [8.014, 4.058, 17.817], [7.781, 3.669, 23.496], [0.766, 2.663, 19.774], [0.782, 8.923, 23.494], [9.53, 1.275, 21.484], [4.196, 2.565, 18.954], [9.572, 6.644, 15.855], [7.259, 5.239, 11.72], [9.327, 8.2, 17.894], [9.615, 1.485, 19.337], [9.43, 6.813, 19.407], [9.532, 7.775, 23.072], [9.534, 6.526, 21.487], [4.284, 6.479, 23.443], [6.032, 2.523, 23.07], [6.03, 1.274, 21.485], [0.782, 1.229, 23.437], [2.389, 1.419, 19.214], [7.781, 8.92, 23.495], [2.49, 10.37, 17.96], [6.03, 6.522, 21.487], [1.183, 5.663, 15.264], [9.533, 2.524, 23.07], [2.532, 7.776, 23.075], [9.674, 2.943, 17.754], [7.688, 5.388, 19.52], [0.783, 5.114, 21.972], [6.034, 9.245, 21.679], [4.284, 5.113, 21.97], [7.783, 1.228, 23.442], [0.851, 9.133, 18.104], [7.783, 5.111, 21.969], [2.531, 6.526, 21.49], [2.533, 2.524, 23.067], [7.784, 10.362, 21.968], [4.282, 3.67, 23.495], [0.401, 4.372, 14.212], [8.352, 9.766, 11.153], [1.231, 2.553, 11.025], [8.095, 3.259, 14.479], [5.362, 6.16, 15.809], [9.828, 7.473, 14.094], [6.449, 6.412, 15.351], [2.253, 6.865, 16.235], [3.39, 3.888, 11.697], [10.527, 9.864, 14.872], [9.345, 0.304, 15.852], [0.696, 7.735, 16.556], [2.615, 2.256, 15.724], [7.231, 3.586, 16.048], [7.517, 6.63, 16.1], [6.727, 6.512, 14.019], [6.805, -0.036, 11.881], [9.231, 4.133, 12.984], [1.024, 2.892, 15.104], [1.278, 0.124, 9.683], [5.922, 3.574, 18.297], [4.731, 3.226, 17.91], [4.286, 7.971, 19.75], [9.486, 9.524, 12.494]]}, "run_times": ["melt and quench of 2 cells with the learned potential PET-MAD, 64 runs (168 atoms): 2,254 to 6,858 s each on 4 vCPUs (AMD EPYC, Intel Xeon).", "r²SCAN relaxation, 124 runs (168 atoms): 97 to 1,110 s each on 16 vCPUs (AMD EPYC, Intel Xeon).", "HSE06 single point, 4 runs (168 atoms): 434 to 783 s each on 16 vCPUs (AMD EPYC, Intel Xeon)."]}